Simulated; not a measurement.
{"formula": "Sr2Au6Al", "space_group": "Fm-3m", "property": "plasma frequency and Fermi velocity", "method": {"name": "r²SCAN", "program": "The DFT code and BoltzTraP2 26.3.1", "known_error": "In our tests on 28 metals, its plasma frequencies missed the measured ones by 13% in the median and were mostly too high, most of all in the magnets Fe and FeSn, at 1.7 and 2.6 times the measured."}, "notes": ["BoltzTraP2 interpolated the bands from 624 irreducible k-points. The sums over the Fermi surface are at 300 K, without spin–orbit coupling. The plasma frequency is Drude's, unscreened. All electrons are taken to have one mean free path λ, which isn't calculated. Correlations that make electrons heavier are left out."], "structure": {"cell": {"a": 9.286}, "sites": [["Sr", "8c", 0.25, 0.25, 0.25], ["Au", "24e", 0.2759, 0, 0], ["Al", "4a", 0, 0, 0]], "relaxed_in": "r²SCAN", "starting_structure": "a calculated one from the Alexandria database"}, "values": {"plasma_frequency_eV": 5.73, "rms_fermi_velocity_1e5_m_per_s": 10.3, "resistivity_times_mean_free_path_1e-16_ohm_m2": 15.9}, "ground_state": {"method": "r²SCAN", "program": "dft", "energy_above_hull_meV_per_atom": 20, "magnetic_order": "none"}, "notes_on_the_results": {"notes": ["On their own k-mesh, these sums have 0.27 states per eV and atom at the Fermi level."]}, "run_times": {"this_property": ["r²SCAN single point with band energies, 3 runs (9 atoms, 6×6×6 k-mesh): from 13 s (bands at 20 k-points) to 25 s (bands at 104 k-points) on 4 vCPUs (AMD EPYC), summing to 53 s.", "r²SCAN single point with band energies, 6 runs (9 atoms, 6×6×6 k-mesh): from 9 s (bands at 249 k-points) to 24 s (bands at 320 k-points) on 16 vCPUs (AMD EPYC), summing to 1.9 min.", "BoltzTraP2, band interpolation and Boltzmann transport, 5 runs (9 atoms, 5 bands): from 11 s (20 irreducible k-points) to 23 s (624 irreducible k-points) on 4 vCPUs (AMD EPYC), summing to 72 s.", "Together these used 39 vCPU-minutes."]}}